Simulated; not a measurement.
{"formula": "NaAgSrBr4", "space_group": "Imma", "property": "spin–orbit splittings at the band edges", "method": {"name": "r²SCAN with spin–orbit coupling", "program": "dft", "known_error": "In our tests on 11 semiconductors with no atom heavier than tellurium, r²SCAN's split-off energies were typically 5% under the measured ones (in Carrier and Wei, arXiv:cond-mat/0403409), while its gaps are usually too narrow, and its spin splittings have had only one test against measurement (Sakano et al., arXiv:1205.3005)."}, "notes": ["The bands, and so the gap, were made self-consistent with spin–orbit coupling, with no atom moved.", "The crystal has an inversion, which with time reversal keeps every level twofold, so no band's spins are split.", "The remaining notes are on the crystal's structure and ground state.", "r²SCAN+rVV10 puts Cu's and Ag's filled d levels too high, so such a compound's gap is typically 1 to 2 eV too narrow, and can close."], "structure": {"cell": {"a": 8.319, "b": 8.963, "c": 11.805}, "sites": [["Na", "4c", 0.25, 0.25, 0.25], ["Ag", "4e", 0, 0.25, 0.6552], ["Sr", "4a", 0, 0, 0], ["Br", "8h", 0, 0.0206, 0.2547], ["Br", "8i", 0.2467, 0.25, -0.0009]], "relaxed_in": "r²SCAN+rVV10", "starting_structure": "a calculated one from the Alexandria database"}, "values": {"r²SCAN_gap_without_the_coupling_eV": 3.42, "r²SCAN_gap_with_the_coupling_eV": 3.36, "valence_top_at": "Γ", "conduction_bottom_at": "Γ", "valence_spin_splitting_meV": 0, "valence_spin_splitting_coefficient_α_eV_Å": 0, "conduction_spin_splitting_meV": 0, "conduction_spin_splitting_coefficient_α_eV_Å": 0}, "ground_state": {"method": "r²SCAN+rVV10", "program": "dft", "energy_above_hull_meV_per_atom": 58, "magnetic_order": "none"}, "notes_on_the_results": {"notes": ["Without the coupling, neither edge is a threefold level that lies clear of the other bands, so no split-off energy is given."]}, "run_times": {"this_property": ["r²SCAN single point, 2 runs (14 atoms): 19 s (3×3×3 k-mesh) and 38 s (108 k-points) on 4 vCPUs (Intel Xeon).", "r²SCAN single point with band energies (14 atoms, 3×3×3 k-mesh, bands at 55 k-points): 10 s on 16 vCPUs (Intel Xeon).", "r²SCAN single point with band energies (14 atoms, 3×3×3 k-mesh, bands at 4 k-points): 6 s on 4 vCPUs (AMD EPYC).", "r²SCAN+SOC single point with band energies (14 atoms, 3×3×3 k-mesh, with a search for the band edges over many further k-points): 15 s on 16 vCPUs (Intel Xeon).", "Together these used 11 vCPU-minutes."]}}